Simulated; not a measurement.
{"formula": "La4GeSbSe2", "space_group": "P2/m", "property": "Bader charges", "method": {"name": "r²SCAN+rVV10, with Bader's analysis of the density", "program": "our DFT code", "known_error": "In our tests on over 100 crystals, our DFT code's and VASP's mean charges of an element differed by 0.01 e in the median, and by about 0.3 e at most, in perchlorates, where our DFT code's match a calculation with all the electrons."}, "notes": ["A Bader charge is not an oxidation state: in a salt it's usually smaller, and in an alloy it also counts how the atoms share the space.", "Our own script averages the atoms' charges, and gives any maximum of the density on a bond between two like atoms of a non-metal or metalloid to those atoms.", "Electrons between the atoms, as in an electride, count as an atom's unless the density has a maximum there.", "The values leave out spin–orbit coupling."], "values": {"mean_charges_e": {"La": 1.59, "Ge": -1.88, "Sb": -1.64, "Se": -1.42}, "mean_basin_volumes_Å3": {"La": 23.9, "Ge": 37.4, "Sb": 41.7, "Se": 35.1}}, "structure": {"cell": {"a": 7.609, "b": 4.435, "c": 7.707, "beta": 109.55}, "sites": [["La", "2m", 0.2509, 0, 0.7602], ["La", "2n", 0.2449, 0.5, 0.2394], ["Ge", "1a", 0, 0, 0], ["Sb", "1f", 0, 0.5, 0.5], ["Se", "1e", 0.5, 0.5, 0], ["Se", "1g", 0.5, 0, 0.5]], "relaxed_in": "r²SCAN+rVV10", "starting_structure": "a calculated one from the Alexandria database"}, "ground_state": {"method": "r²SCAN+rVV10", "program": "our DFT code", "energy_above_hull_meV_per_atom": 28, "magnetic_order": "none"}, "run_times": {"this_property": ["Our DFT code, r²SCAN+rVV10 single point with Bader charges (8 atoms, 384 k-points): 21 s on 16 vCPUs (AMD EPYC)."]}}